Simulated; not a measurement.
{"formula": "BaNi2In9", "space_group": "P6/mmm", "property": "orbital make-up of the electronic states", "method": {"name": "r²SCAN, with Löwdin's projections of the states", "program": "our DFT code", "known_error": "In our tests on 61 crystals, our DFT code and VASP agreed within 0.05 eV on a centre and 1 point on a share nine times in ten, but another choice of orbitals often changes a share by 10 to 60% of itself, and typically moves a centre by 0.1 eV, or by 0.3 for an early metal's d and 0.7 for a metal's p."}, "notes": ["Our DFT code projects the states on free atoms' orbitals, made orthogonal by Löwdin's method, and our own script averages over energy, so counts and shares are approximate.", "A shell's centre is the mean energy of the middle 80% of its filled states, over all its element's atoms, and its marks are the means around their 10% and 90% points. Its count includes its share of the bonds, so a formally empty shell has one too.", "Energies are from the Fermi level, and states are counted down to −12 eV, or −17 for Ba 5p, In 5s and In 5p. A shell may have gaps between its marks, so its centre is a mean and needn't be a level. Weight in a distant band can pull a mark far out, and the centre too.", "Densities of states are of both spins, and are converged to about 5%, except beside narrow peaks and in dips. Those at the Fermi level are averaged over about 0.1 eV, so beside a steep edge they take in its tail.", "The rest of the states lies in shells that aren't named, such as most elements' outer s, or in no orbital, as between the atoms. Most metals' empty p shells aren't projected on, so their neighbours' counts and shares take in part of that weight.", "The empty d shell of Ba is projected on for the shares, and not for the counts.", "The d shell of Ba is wide enough to take in part of the neighbours' states, so its weight at the Fermi level can be too high.", "These states are calculated without spin–orbit coupling, which would split Ba 5p and In 5p."], "values": {"filled_shells": {"Ba 5p": {"electrons_per_atom": 6.0, "centre_eV": -14.84, "lower_mark_eV": -15.1, "upper_mark_eV": -14.7}, "Ni 3d": {"electrons_per_atom": 8.9, "centre_eV": -2.24, "lower_mark_eV": -3.2, "upper_mark_eV": -1.3}, "In 5s": {"electrons_per_atom": 1.2, "centre_eV": -5.66, "lower_mark_eV": -9.2, "upper_mark_eV": -1.8}, "In 5p": {"electrons_per_atom": 2.1, "centre_eV": -3.67, "lower_mark_eV": -8.2, "upper_mark_eV": -1.0}}, "states_at_the_fermi_level_per_eV_per_atom": 0.41, "mean_states_per_eV_per_atom_in_ranges_from_the_fermi_level": {"−1.5 to 0 eV": 0.39, "−0.3 to 0 eV": 0.35, "0 to 0.3 eV": 0.45, "0 to 1.5 eV": 0.48}, "shares_at_the_fermi_level_percent": {"In 5p": 39, "In 5s": 26, "Ni 3d": 21, "Ba 5d": 9, "the rest": 5}, "states_at_the_fermi_level_per_eV_per_atom_of_its_element": {"Ba 5d": 0.45, "Ni 3d": 0.52, "In 5s": 0.14, "In 5p": 0.22}}, "structure": {"cell": {"a": 8.74, "c": 4.364}, "sites": [["Ba", "1a", 0, 0, 0], ["Ni", "2c", "1/3", "2/3", 0], ["In", "3f", 0.5, 0, 0], ["In", "6m", 0.2094, 0.4188, 0.5]], "relaxed_in": "r²SCAN", "starting_structure": "a calculated one, made by putting other elements into a structure from the Materials Project or the Crystallography Open Database and relaxing it with the learned potential PET-OMat"}, "ground_state": {"method": "r²SCAN", "program": "our DFT code", "energy_above_hull_meV_per_atom": 46, "magnetic_order": "none"}, "notes_on_the_results": {"notes": ["Within 1.5 eV of the Fermi level the density of states, per eV and atom and averaged over about 0.1 eV, is highest (0.76) at the lower end of that range. Within 1.5 eV of the Fermi level it is lowest (0.20) at −0.60 eV."]}, "run_times": {"this_property": ["Our DFT code, r²SCAN single point with density of states, 2 runs (12 atoms, 200 k-points, 1,215-point k-mesh for the density of states): 21 to 24 s each on 16 vCPUs (AMD EPYC).", "Of these, the runs added for the analysis of the shells (methods run: r²SCAN) used 5.6 vCPU-minutes.", "Of these, the runs added for the analysis of the Fermi level (methods run: r²SCAN) used 6.4 vCPU-minutes.", "A calculation may also rest on runs that weren't added for it."]}}